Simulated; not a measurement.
{"material": "ScOs2", "structure_type": "space group P6_3/mmc", "space_group": "P6_3/mmc (194)", "method": "Plane-wave PAW DFT, on a perfect, fully ordered crystal. r²SCAN, PBEsol and RPBE each relaxed it at 0 K within its space group, and searched its primitive cell for a lower electronic or magnetic state. Each keeps its own lattice. The main method is r²SCAN, whose lattice and moments any further method takes, with no such search. Spin–orbit coupling is left out unless it's named. The linearised Boltzmann equation was solved with harmonic phonons and their couplings from density-functional perturbation theory. It leaves out thermal expansion, anharmonicity, defects, and scattering by other electrons or by spins. A mean resistivity is that of the mean conductivity. A mean free path is the Fermi surface's ρλ over the resistivity, unless it's weighted by the current.", "lab_check": "This method missed its lab check. At room temperature the main method differed from the measured phonon-limited resistivities of 10 compounds by a factor of 1.6 on average (7 too low). Studies of one compound can differ by 70%. It differed from 16 less certain values, most of which include defects' resistance, by a factor of 1.9 on average (15 too low).", "conventional_cell_by_method": {"r²SCAN": {"a_A": 5.1806, "c_A": 8.5263}, "PBEsol": {"a_A": 5.1607, "c_A": 8.466}, "RPBE": {"a_A": 5.2374, "c_A": 8.5956}}, "primitive_cell_in_r²SCAN": {"vectors_A": [[5.1806, 0.0, 0.0], [-2.5903, 4.4866, 0.0], [0.0, 0.0, 8.5263]], "fractional_sites": [["Sc", 0.3333, 0.6667, 0.0672], ["Sc", 0.6667, 0.3333, 0.5672], ["Sc", 0.6667, 0.3333, 0.9328], ["Sc", 0.3333, 0.6667, 0.4328], ["Os", 0.0, 0.0, 0.0], ["Os", 0.0, 0.0, 0.5], ["Os", 0.8267, 0.6533, 0.25], ["Os", 0.3467, 0.1733, 0.25], ["Os", 0.8267, 0.1733, 0.25], ["Os", 0.1733, 0.3467, 0.75], ["Os", 0.6533, 0.8267, 0.75], ["Os", 0.1733, 0.8267, 0.75]]}, "doubts": ["Some of these results are doubtful; see the notes after them."], "by_method": {"r²SCAN": {"resistivity_uohm_cm": {"295 K": {"along a": 104.0, "along c": 36.5, "mean": 64.3}, "373 K": {"along a": 132.0, "along c": 46.8, "mean": 82.3}, "673 K": {"along a": 233.0, "along c": 87.0, "mean": 149.0}}, "at_295_K": {"mean_free_path_nm": {"along a": 1.67, "along c": 1.66}, "current_weighted_mean_free_path_nm": {"along a": 1.97, "along c": 1.9}}, "on_the_0_K_Fermi_surface": {"electron_phonon_coupling": 0.962, "transport_coupling": {"along a": 0.933, "along c": 0.964}, "log_mean_phonon_meV": 13.3, "squared_plasma_energy_eV2": {"along a": 10.1, "along c": 30.6}}}, "PBEsol": {"resistivity_uohm_cm": {"295 K": {"along a": 87.5, "along c": 30.9, "mean": 54.4}, "373 K": {"along a": 112.0, "along c": 39.8, "mean": 69.8}, "673 K": {"along a": 200.0, "along c": 75.4, "mean": 129.0}}, "at_295_K": {"mean_free_path_nm": {"along a": 1.86, "along c": 1.9}, "current_weighted_mean_free_path_nm": {"along a": 2.17, "along c": 2.12}}, "on_the_0_K_Fermi_surface": {"electron_phonon_coupling": 0.844, "transport_coupling": {"along a": 0.821, "along c": 0.833}, "log_mean_phonon_meV": 13.9, "squared_plasma_energy_eV2": {"along a": 10.4, "along c": 30.9}}}, "RPBE": {"resistivity_uohm_cm": {"295 K": {"along a": 105.0, "along c": 35.9, "mean": 63.9}, "373 K": {"along a": 134.0, "along c": 46.3, "mean": 82.0}, "673 K": {"along a": 236.0, "along c": 86.7, "mean": 150.0}}, "at_295_K": {"mean_free_path_nm": {"along a": 1.67, "along c": 1.69}, "current_weighted_mean_free_path_nm": {"along a": 1.96, "along c": 1.91}}, "on_the_0_K_Fermi_surface": {"electron_phonon_coupling": 0.882, "transport_coupling": {"along a": 0.862, "along c": 0.878}, "log_mean_phonon_meV": 13.0, "squared_plasma_energy_eV2": {"along a": 9.22, "along c": 28.5}}}, "r²SCAN with spin–orbit coupling": {"resistivity_uohm_cm": {"295 K": {"along a": 155.0, "along c": 56.2, "mean": 97.7}, "373 K": {"along a": 195.0, "along c": 71.0, "mean": 123.0}, "673 K": {"along a": 319.0, "along c": 125.0, "mean": 210.0}}, "at_295_K": {"mean_free_path_nm": {"along a": 1.25, "along c": 1.26}, "current_weighted_mean_free_path_nm": {"along a": 1.4, "along c": 1.37}}, "on_the_0_K_Fermi_surface": {"electron_phonon_coupling": 1.11, "transport_coupling": {"along a": 1.07, "along c": 1.1}, "log_mean_phonon_meV": 13.8, "squared_plasma_energy_eV2": {"along a": 7.42, "along c": 21.3}}}}, "mean_resistivity_at_295_K": {"range_across_methods_as_percent_of_their_mean": 62.0, "over_copper's_in_the_same_functional": {"r²SCAN": 38.8, "PBEsol": 33.5, "RPBE": 34.2, "r²SCAN with spin–orbit coupling": 58.9}}, "convergence_in_r²SCAN_at_295_K": {"meshes": {"electrons": [12, 12, 8], "phonons": [3, 3, 2], "scattering": [12, 12, 8]}, "compared_with": "only a scattering mesh of half the divisions", "largest_change_of_the_resistivity_along_an_axis_percent": 0.5}, "notes_on_the_results": {"doubts": ["By 295 K its mean free path is as short as 1.3 nm, or a few atomic spacings, where the Boltzmann equation is unreliable."]}, "run_times": ["r²SCAN relaxation of the crystal, with a search for lower electronic states, in the DFT code (12 atoms): 142 s on 32 vCPUs (AMD EPYC 9755).", "PBEsol relaxation of the crystal, with a search for lower electronic states, in the DFT code (12 atoms): 62 s on 32 vCPUs (AMD EPYC).", "RPBE relaxation of the crystal, with a search for lower electronic states, in the DFT code (12 atoms): 93 s on 32 vCPUs (Intel Xeon).", "r²SCAN phonons and phonon-limited resistivity, in the DFT code, 2 runs (12 atoms): 126 to 191 s each on one H100.", "PBEsol phonons and phonon-limited resistivity, in the DFT code, 2 runs (12 atoms): 1,945 to 3,350 s each on 32 vCPUs (Intel Xeon).", "RPBE phonons and phonon-limited resistivity, in the DFT code (12 atoms): 4,586 s on 32 vCPUs (Intel Xeon).", "r²SCAN with spin–orbit coupling phonons and phonon-limited resistivity, in the DFT code (12 atoms): 14,645 s on 32 vCPUs (AMD EPYC).", "RPBE phonons and phonon-limited resistivity, in the DFT code (12 atoms): 140 s on one H100.", "r²SCAN with spin–orbit coupling phonons and phonon-limited resistivity, in the DFT code (12 atoms): 483 s on one H100."]}